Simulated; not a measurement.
{"formula": "Ag2Al2SeS3", "space_group": "C2", "property": "relaxed structure and formation energy", "method": {"name": "r²SCAN", "program": "dft", "known_error": "On compounds other than oxides and halides in our tests, it missed measured formation enthalpies by 0.06 eV per atom and volumes by 1.6% on average. Its competing phases and elements may have used any of our builds. Put on one zero, their energies agreed within 0.13 meV per atom in nine of ten, but about one magnetic run in fifty ended in another state."}, "notes": ["A learned potential took the relaxation's first steps, and DFT finished it. No distortion of lower symmetry was looked for, except any that an order of spins or orbitals brings, so the crystal may be unstable against one.", "The hull is built from a list of measured and predicted phases of these elements, in the same method. Most of those were relaxed by a learned potential and then loosely by DFT, which in a few left the potential's cell as it was.", "In our tests the cohesive energies of 22 transition metals missed by 0.4 eV per atom on average, and a compound carries its elements' errors in proportion.", "A label such as S1 counts that element's sites, in the structure's order.", "The formation energy is relative to fcc Ag, fcc Al, trigonal Se and orthorhombic S₈.", "Our list of phases has no other structure of this formula, so none was compared.", "r²SCAN puts Cu's and Ag's filled d levels too high, so such a compound's gap is typically 0.6 to 1.1 eV too narrow, and can close."], "values": {"formation_energy_eV_per_atom": -0.866, "energy_above_hull_meV_per_atom": 3, "cohesive_energy_eV_per_atom": 3.91, "band_gap_eV": 2.31, "gap_is_direct": false, "least_direct_gap_eV": 2.32, "density_g_per_cm3": 4.19, "volume_Å3_per_atom": 22.02, "magnetic_order": "none", "dimensions_of_bonding": 3, "is_polar": true, "nearest_neighbours_Å": {"Al–S": 2.26, "Al–Se": 2.38, "Ag–S": 2.56}, "neighbours": {"Ag": "3 S (1 at 2.56 and 2 at 2.57 Å) and 1 Se at 2.68 Å [AgS₃Se tetrahedron, angles 100 to 123°]", "Al": "3 S at 2.26 Å and 1 Se at 2.38 Å [AlS₃Se tetrahedron]", "Se": "2 Al at 2.38 Å (115° apart) and 2 Ag at 2.68 Å", "S1": "2 Al at 2.26 Å (118° apart) and 2 Ag at 2.56 Å", "S2": "2 Al at 2.26 Å (117° apart) and 2 Ag at 2.57 Å"}, "shortest_distances_of_other_pairs_Å": {"Ag–Ag": 3.77, "Ag–Al": 3.79, "Al–Al": 3.86}, "lowest_mixture_of_other_formulas": [{"formula": "AgAlS2", "space_group": "I-42d", "share_of_atoms": 0.75, "formation_energy_eV_per_atom": -0.913, "structure_is_from": "the Materials Project"}, {"formula": "AgAlSe2", "space_group": "I-42d", "share_of_atoms": 0.25, "formation_energy_eV_per_atom": -0.741, "structure_is_from": "the Materials Project"}], "energy_above_that_mixture_meV_per_atom": 3}, "structure": {"cell": {"a": 11.923, "b": 5.751, "c": 5.847, "beta": 118.53}, "sites": [["Ag", "4c", 0.1339, 0, 0.871], ["Al", "4c", 0.127, 0.5177, 0.3822], ["Se", "2a", 0, 0.2957, 0], ["S", "2b", 0, 0.7198, 0.5], ["S", "4c", 0.2508, 0.267, 0.7026]], "relaxed_in": "r²SCAN", "before_relaxation": {"source": "a calculated one from the Open Quantum Materials Database", "space_group": "C2", "cell": {"a": 12.03, "b": 5.79, "c": 5.849, "beta": 118.14}, "sites": [["Ag", "4c", 0.1312, 0, 0.8714], ["Al", "4c", 0.128, 0.5197, 0.3836], ["Se", "2a", 0, 0.2982, 0], ["S", "2b", 0, 0.723, 0.5], ["S", "4c", 0.2498, 0.2677, 0.7035]]}}, "notes_on_the_results": {"notes": ["Through its 1 Se and 3 S, Ag shares corners with 4 Ag (Ag–S/Se–Ag 94 to 102°) and 8 Al. Through its 1 Se and 3 S, Al shares corners with 8 Ag and 4 Al (Al–S/Se–Al 115 to 118°).", "The relaxed crystal is itself among the listed phases, one from OQMD.", "No moments survive from a start with parallel spins.", "The band gap is indirect, from a point near k = (0.56, 0, −0.6) to Γ. The least direct gap lies at Γ. Here k is in the reciprocal axes of the conventional cell."]}, "run_times": {"relaxation_and_ground_state": ["The learned potential PET-MAD, first guess at the structure, which DFT may not use (8 atoms): 11 s on 4 vCPUs (AMD EPYC).", "r²SCAN single point, 2 runs (8 atoms): 13 s (60 k-points, spin-polarised) and 14 s (245 k-points) on 4 vCPUs (AMD EPYC).", "r²SCAN relaxation (8 atoms, 60 k-points, 4 steps): 13 s on 4 vCPUs (AMD EPYC).", "r²SCAN single point with band energies, 2 runs (8 atoms, 60 k-points): 12 s (bands at 25 k-points) and 15 s (bands at 86 k-points) on 4 vCPUs (AMD EPYC).", "Together these used 5.2 vCPU-minutes."]}}